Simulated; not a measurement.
{"formula": "Ag6PtF12", "space_group": "R-3", "property": "band gap", "method": {"name": "HSE06, without phonons or spin–orbit coupling", "program": "dft", "known_error": "In our tests HSE06 and r²SCAN disagreed on which magnets are half-metals, as on Co₂MnSi and Co₂FeSi, and we have no test of one spin's gap against measurement."}, "notes": ["HSE06 exaggerates a metal's splitting of the spins, and can make a half-metal of one that really has no such gap, or no moments.", "The calculation keeps the crystal's symmetry, so it could miss a gap that needs orbitals or charges to order, or atoms to pair.", "The remaining notes are on the crystal's structure and ground state.", "Without a U, r²SCAN can turn an insulating oxide or halide with moments into a metal.", "r²SCAN can give a metal moments that are too large, or that the real one lacks, and can choose the wrong order."], "values": {"band_gap_eV": 0.0, "gap_of_one_spin_eV": 3.56, "sizes_of_the_largest_moments_within_atomic_spheres_μB": {"Ag": 0.22}}, "structure": {"cell": {"a": 10.058, "c": 9.688}, "sites": [["Ag", "18f", 0.0394, 0.2494, 0.6482], ["Pt", "3a", 0, 0, 0], ["F", "18f", 0.0198, 0.229, 0.3965], ["F", "18f", 0.0599, 0.1839, 0.8898]], "relaxed_in": "r²SCAN", "starting_structure": "a calculated one from the Alexandria database"}, "ground_state": {"method": "r²SCAN", "program": "dft", "energy_above_hull_meV_per_atom": 0, "band_gap_eV": 0.0, "band_gap_with_spin_orbit_eV": 0.0, "magnetic_order": "ferromagnetic"}, "notes_on_the_results": {"notes": ["It is a half-metal in HSE06: the majority spin has a gap of 3.56 eV, with the Fermi level about 1.0 eV above the gap's lower edge.", "In r²SCAN it is a half-metal too.", "The remaining notes are on the crystal's structure and ground state.", "The ground state's Fermi level lies about 0.3 eV below a gap of about 1.5 eV, with 2 holes between them for every 19 atoms."]}, "run_times": {"this_property": ["HSE06 single point with band energies (19 atoms, 54 k-points, bands at 7 k-points, spin-polarised): 6.0 min on 16 vCPUs (AMD EPYC).", "PBEsol+U single point (19 atoms, 3×3×3 k-mesh, spin-polarised): 11 s on 4 vCPUs (AMD EPYC).", "HSE06 single point (19 atoms, 54 k-points, spin-polarised): 2.7 min on 16 vCPUs (AMD EPYC).", "Together these used 2.3 vCPU-hours."]}}